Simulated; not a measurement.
{"formula": "Cs2NaScF6", "space_group": "Fm-3m", "property": "point defect", "of": {"defect": "O on F's site"}, "method": {"name": "r²SCAN supercell at one k-point, searched from several starting structures in PBEsol, relaxed in VASP, given its energies by single points in our DFT code, corrected for its size, and set against HSE06's band edges", "program": "VASP 6.6.1 for the supercells' structures, with our DFT code for their energies, our DFT code for the band edges and the permittivity, and pydefect 0.10.1 for the correction", "known_error": "Twenty-four acceptors' levels were 0.26 eV from measured ones on average, and mostly too deep; formation energies were 0.5 eV off for Schottky and Frenkel pairs, nearly all in halides, and a like calculation of neutral oxygen vacancies was 0.8 eV off. All those tests but the oxygen vacancies' had VASP's energies for the supercells, and not our DFT code's. The cells weren't relaxed again in our DFT code, which would usually change the energies only slightly. A capture's relaxation and emission peak are more sensitive to that."}, "notes": ["The remaining notes are on the crystal's structure and ground state.", "The gap of a halide in r²SCAN is typically 25 to 35% too narrow, by our tests."], "caution": "Some of these results are doubtful; see the notes after them.", "values": {"host_band_gap_eV": 9.44, "stable_charges": [2, 1, 0, -1], "transition_levels": [{"charges": "+2/+1", "above_valence_band_eV": 0.45, "below_conduction_band_eV": 8.99}, {"charges": "+1/0", "above_valence_band_eV": 1.84, "below_conduction_band_eV": 7.6}, {"charges": "0/-1", "above_valence_band_eV": 4.57, "below_conduction_band_eV": 4.87}], "formation_energy_with_fermi_level_at_valence_band_top_eV": {"+2": -0.62, "+1": -0.17, "0": 1.67, "-1": 6.24}, "formation_energy_with_fermi_level_in_mid_gap_eV": 1.52, "growth_for_these_energies": {"favours_the_defect": "most", "chemical_potentials_from_elements_at_0_K_eV": {"O": -1.1, "F": -3.51}, "in_equilibrium_with": ["O₂ gas at 1000 K and 1 bar", "solid NaF from the Materials Project", "solid CsF from the Materials Project", "solid Sc₂O₃ from the Materials Project"]}, "unpaired_electrons": {"+2": 1, "+1": 2, "0": 1, "-1": 0}, "capture_of_a_carrier": {"charge_before": 0, "captures": "electron", "zero_phonon_line_eV": 4.87, "relaxation_energy_eV": 1.59, "mean_phonon_energy_meV": 46, "huang_rhys_factor": null, "classical_barrier_to_nonradiative_capture_eV": null, "emission_peak_if_radiative_eV": 3.28, "emission_width_at_300_K_eV": 0.76}}, "structure": {"cell": {"a": 8.823}, "sites": [["Cs", "8c", 0.25, 0.25, 0.25], ["Na", "4a", 0, 0, 0], ["Sc", "4b", 0.5, 0.5, 0.5], ["F", "24e", 0.2697, 0, 0]], "relaxed_in": "r²SCAN", "starting_structure": "a calculated one from the Materials Project"}, "ground_state": {"method": "r²SCAN", "program": "our DFT code", "energy_above_hull_meV_per_atom": 0, "magnetic_order": "none"}, "notes_on_the_results": {"notes": ["Charges from +3 to −1 were calculated, in a supercell of 60 atoms whose images lie 10.8 Å apart. There, at one mean-value k-point, away from Γ, VASP relaxed 19 defect structures with PBEsol, and then, with r²SCAN, the best at each charge that the defect held. A relaxation stops, often at its first step in the second functional, once it is predicted to gain under 4 meV more in the first or 8 meV in the second, and that gain is counted. One that runs out of steps may have up to 50 meV left. The size correction (after Kumagai and Oba) uses a static permittivity of 7.0.", "Aligned by the mean electrostatic potential, HSE06's valence-band top lies 1.02 eV below r²SCAN's, and its conduction-band bottom 0.71 eV above r²SCAN's, whose gap is 7.72 eV with the supercell's settings. Unless it is said below, a deep level stays put while those edges move, so its depth changes by that edge's shift.", "The formation energies and levels are from single points in our DFT code with r²SCAN, at the same k-point, on the structures that VASP relaxed: the perfect cell's and the defect's at charges of +3, +2, +1, 0 and −1. The elements' energies are our DFT code's too, as the chemical potentials are. The structures, the spins, the orbitals that decide which states count and the relaxation that follows a capture are VASP's. So are r²SCAN's own gap and band edges above, and the energy by which the perfect crystal traps a carrier, which therefore compares only roughly with the energies here.", "At a charge of −1, it has 1 Sc at 1.87 Å and 1 Na at 2.30 Å, where F had 1 Sc at 2.03 Å and 1 Na at 2.38 Å. At a charge of 0, with one unpaired electron and 92% of the atoms' spin on one O, it has 1 Sc at 2.12 Å and 1 Na at 2.40 Å, where F had 1 Sc at 2.03 Å and 1 Na at 2.38 Å. At a charge of +1, with two unpaired electrons and 86% of the atoms' spin on one O, it has 1 Sc at 2.33 Å, 1 Na at 2.55 Å, 4 F at 2.77 to 2.81 Å and 4 Cs at 3.24 Å, where F had 1 Sc at 2.03 Å, 1 Na at 2.38 Å, 4 F at 2.87 Å and 4 Cs at 3.12 Å. At a charge of +2, with one unpaired electron and 55% of the atoms' spin on one O, it has 1 F at 1.41 Å, where F had 1 Sc at 2.03 Å and 1 Na at 2.38 Å (of which 1 Na is now 3.87 Å away and 1 Sc is now 2.26 Å away), and lies 1.8 Å off the site.", "At a charge of 0 the defect can capture an electron from the conduction-band bottom, which frees 4.87 eV. The atoms then move, by 2.9 amu^½ Å in mass-weighted distance, and give 1.59 eV to phonons, so the emission peaks at 3.28 eV. Of that relaxation, 0.53 eV is the correction for the cell's size, mostly for the ions' polarisation beyond it. The motion and its forces are only those within the cell. By the forces that set off that motion, the phonons' mean energy is 46 meV. That makes the band 0.64 eV wide at half its height in the cold, and 0.76 eV at 300 K. The classical barrier to capture and the Huang–Rhys factor are too sensitive to the small forces that were left on the initial structure to be given. Any error in HSE06's gap passes into these energies. Stiff modes rule the phonons' mean energy, so a Huang–Rhys factor made from it would be a lower bound. The electron is taken from its band's edge, though by this method it first traps itself in this crystal, by 1.62 eV, which would lower the zero-phonon line by as much. In our tests in GaN, this method's emission peaks were 0.15 to 0.9 eV too low.", "With the Fermi level at the valence-band top, the formation energy is 1.25 eV at a charge of +3. By these runs that charge is never stable, and in a larger cell the defect may not keep it.", "F₂ and O₂ are taken as no richer than at 1000 K and 1 bar, and all else is at 0 K. With the Fermi level less than 0.31 eV above the valence-band top, or less than 3.20 eV below the conduction-band bottom, its energy is below zero, so it would form until it had pushed the Fermi level back.", "The level (+2/+1) lies inside r²SCAN's own valence band, and would leave the gap if it moved with that edge to HSE06's. By this method, the last hole at a charge of +2 is bound hardly more deeply, if at all, than one that traps itself in the perfect crystal, which gains 1.57 eV with its self-interaction avoided. So it may belong or pass to the host, and that charge may not be stable. Each charge's spin was chosen at a k-point that splits degenerate levels, and in PBEsol unless another came close there, so a higher one may be the true one. Only the nearest neighbours are listed, so longer bonds may be left out. HSE06 often makes so wide a gap too narrow, by a few tenths of an eV or, in the widest, by over 2 eV, so levels may lie further from one edge or both than is given, and one just inside the true gap may be missed. The edges' error also passes into the formation energies of charged states, and of those with a shallow or localised carrier."]}, "run_times": {"this_property": ["Our DFT code, r²SCAN single point (10 atoms, 4×4×4 k-mesh): 4 s on 4 vCPUs (AMD EPYC).", "Our DFT code, HSE06 single point with band energies (10 atoms, 3×3×3 k-mesh, bands at 3 k-points): 15 s on 16 vCPUs (AMD EPYC).", "Our DFT code, r²SCAN single point with band energies (10 atoms, 5×5×5 k-mesh, bands at 4 k-points): 4 s on 4 vCPUs (AMD EPYC).", "Our DFT code, r²SCAN DFPT Γ-point phonons, permittivity and Born charges with their ground state (10 atoms, 4×4×4 k-mesh, further k-points of its own for the field's response): 33 s on 4 vCPUs (AMD EPYC).", "pydefect, finite-size charge corrections, 23 runs: 2 s each on 4 vCPUs (Intel Xeon), summing to 46 s.", "Our DFT code, r²SCAN single point, 6 runs (60 atoms, 1 k-point): from 29 s to 3.8 min (spin-polarised) on 4 vCPUs (Intel Xeon), summing to 7.2 min.", "Its runs, timed or not, include those on the perfect crystal, and any on an element, but not those behind its hull of competing phases."]}}